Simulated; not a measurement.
{"formula": "C22H30FeO4", "space_group": "P-1", "property": "spin–orbit splittings at the band edges", "method": {"name": "r²SCAN with spin–orbit coupling", "program": "dft", "known_error": "In our tests on 11 semiconductors with no atom heavier than tellurium, r²SCAN's split-off energies were typically 5% under the measured ones (in Carrier and Wei, arXiv:cond-mat/0403409), while its gaps are usually too narrow, and its spin splittings have had only one test against measurement (Sakano et al., arXiv:1205.3005)."}, "notes": ["The bands, and so the gap, were made self-consistent with spin–orbit coupling, with no atom moved.", "The crystal has an inversion, which with time reversal keeps every level twofold, so no band's spins are split.", "The remaining notes are on the crystal's structure and ground state.", "In a crystal of molecules, the gap in r²SCAN+rVV10 was typically 35 to 45% narrower than by G₀W₀ in our tests."], "values": {"r²SCAN_gap_without_the_coupling_eV": 3.26, "r²SCAN_gap_with_the_coupling_eV": 3.23, "valence_top_at": "Γ", "conduction_bottom_at": "Γ", "valence_spin_splitting_meV": 0, "valence_spin_splitting_coefficient_α_eV_Å": 0, "conduction_spin_splitting_meV": 0, "conduction_spin_splitting_coefficient_α_eV_Å": 0}, "structure": {"cell": {"a": 6.118, "b": 8.03, "c": 10.168, "alpha": 84.14, "beta": 76.04, "gamma": 82.69}, "sites": [["Fe", "1a", 0, 0, 0], ["H", "2i", 0.0627, 0.7859, 0.2262], ["H", "2i", 0.0568, 0.6093, 0.694], ["H", "2i", 0.0564, 0.1177, 0.4075], ["H", "2i", 0.1034, 0.4277, 0.8024], ["H", "2i", 0.1514, 0.1941, 0.541], ["H", "2i", 0.1915, 0.2861, 0.0359], ["H", "2i", 0.24, 0.4333, 0.6275], ["H", "2i", 0.235, 0.586, 0.9633], ["H", "2i", 0.3096, 0.0196, 0.4544], ["H", "2i", 0.3003, 0.5265, 0.1969], ["H", "2i", 0.3398, 0.0279, 0.7599], ["H", "2i", 0.3919, 0.9788, 0.1016], ["H", "2i", 0.3736, 0.6374, 0.3202], ["H", "2i", 0.4546, 0.7162, 0.9015], ["H", "2i", 0.4808, 0.339, 0.8523], ["C", "2i", 0.0376, 0.9162, 0.1898], ["C", "2i", 0.1067, 0.1801, 0.0889], ["C", "2i", 0.1333, 0.8206, 0.8665], ["C", "2i", 0.1752, 0.9849, 0.8034], ["C", "2i", 0.183, 0.5085, 0.7154], ["C", "2i", 0.2121, 0.0182, 0.1233], ["C", "2i", 0.2036, 0.1378, 0.4438], ["C", "2i", 0.3057, 0.6742, 0.8788], ["C", "2i", 0.3833, 0.5754, 0.7491], ["C", "2i", 0.4401, 0.5712, 0.2277], ["C", "2i", 0.4929, 0.6942, 0.6324], ["O", "2i", 0.3242, 0.2522, 0.3419], ["O", "2i", 0.4271, 0.7371, 0.5295]], "relaxed_in": "r²SCAN+rVV10", "starting_structure": "a measured one from the Crystallography Open Database"}, "ground_state": {"method": "r²SCAN+rVV10", "program": "dft", "energy_above_hull_meV_per_atom": 149, "magnetic_order": "none"}, "notes_on_the_results": {"notes": ["Without the coupling, neither edge is a threefold level that lies clear of the other bands, so no split-off energy is given.", "The remaining notes are on the crystal's structure and ground state.", "Its volume ends 8% smaller than in the measured structure from which it began. The calculation leaves out thermal and zero-point expansion."]}, "run_times": {"this_property": ["r²SCAN single point, 2 runs (57 atoms): 10 s (24 k-points) and 24 s (90 k-points) on 16 vCPUs (Intel Xeon).", "r²SCAN single point with band energies, 2 runs (57 atoms, 24 k-points): 11 s (bands at 17 k-points) and 24 s (bands at 80 k-points) on 16 vCPUs (Intel Xeon).", "r²SCAN+SOC single point with band energies (57 atoms, 24 k-points, with a search for the band edges over many further k-points): 53 s on 16 vCPUs (Intel Xeon).", "Together these used 33 vCPU-minutes."]}}